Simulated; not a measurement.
{"formula": "CsK(ClO4)2", "space_group": "R-3m", "property": "orbital make-up of the electronic states", "method": {"name": "r²SCAN, with Löwdin's projections of the states", "program": "our DFT code", "known_error": "In our tests on 61 crystals, our DFT code and VASP agreed within 0.05 eV on a centre and 1 point on a share nine times in ten, but another choice of orbitals often changes a share by 10 to 60% of itself, and typically moves a centre by 0.1 eV, or by 0.3 for an early metal's d and 0.7 for a metal's p."}, "notes": ["Our DFT code projects the states on free atoms' orbitals, made orthogonal by Löwdin's method, and our own script averages over energy, so counts and shares are approximate.", "A shell's centre is the mean energy of the middle 80% of its filled states, over all its element's atoms, and its marks are the means around their 10% and 90% points. Its count includes its share of the bonds, so a formally empty shell has one too.", "What a shell has below the lowest energy that is counted, as in the 2s bands of N, O and F, is left out, so its count can be short.", "Energies are from the valence-band top, and states are counted down to −12 eV, or −17 for Cs 5p and K 3p. A shell may have gaps between its marks, so its centre is a mean and needn't be a level. Weight in a distant band can pull a mark far out, and the centre too.", "The shares of the highest filled and the lowest empty state are means over any states that are degenerate with them. Those within 0.3 eV can differ, since a flatter band nearby can outweigh that state.", "The empty d shell of Cs isn't projected on, so the other atoms' shares take in part of that weight.", "These states are calculated without spin–orbit coupling, which would split Cs 5p.", "The remaining notes are on the crystal's structure and ground state.", "The gap in r²SCAN is typically 20 to 30% too narrow, by our tests."], "caution": "Some of these results are doubtful; see the notes after them.", "structure": {"cell": {"a": 5.724, "c": 21.769}, "sites": [["Cs", "3a", 0, 0, 0], ["K", "3b", 0, 0, 0.5], ["Cl", "6c", 0, 0, 0.2342], ["O", "6c", 0, 0, 0.1678], ["O", "18h", 0.1377, 0.8623, 0.2569]], "relaxed_in": "r²SCAN", "starting_structure": "a calculated one from the Materials Project"}, "values": {"filled_shells": {"Cs 5p": {"electrons_per_atom": 6.0, "centre_eV": -5.19, "lower_mark_eV": -5.3, "upper_mark_eV": -4.3}, "K 3p": {"electrons_per_atom": 6.0, "centre_eV": -10.5, "lower_mark_eV": -10.6, "upper_mark_eV": -10.0}, "Cl 3p": {"electrons_per_atom": 1.4, "centre_eV": -6.98, "lower_mark_eV": -7.1, "upper_mark_eV": -5.8}, "O 2p": {"electrons_per_atom": 4.7, "centre_eV": -2.49, "lower_mark_eV": -7.1, "upper_mark_eV": -0.1}}, "shares_within_0.3_eV_of_the_valence_band_top_percent": {"O 2p": 99, "the rest": 1}, "shares_within_0.3_eV_of_the_conduction_band_bottom_percent": {"O 2p": 17, "the rest": 83}, "shares_of_the_highest_filled_state_percent": {"O 2p": 99, "the rest": 1}, "shares_of_the_lowest_empty_state_percent": {"O 2p": 15, "the rest": 85}}, "ground_state": {"method": "r²SCAN", "program": "our DFT code", "energy_above_hull_meV_per_atom": 21, "magnetic_order": "none"}, "notes_on_the_results": {"notes": ["The highest energy at which Cs 5p holds most of the states is −5.04 eV, and the next band begins 1.85 eV above that. The highest energy at which K 3p holds most of the states is −10.44 eV, and the next band begins 0.40 eV above that.", "The rest of the states lies in shells that aren't named, such as most elements' outer s, or in no orbital, as between the atoms. At the conduction-band bottom it is so large that the named shells are a poor description. Most metals' empty p shells aren't projected on, so their neighbours' counts and shares take in part of that weight."]}, "run_times": {"this_property": ["Our DFT code, r²SCAN single point with density of states (12 atoms, 5×5×5 k-mesh, 12×12×12 k-mesh for the density of states): 11 s on 16 vCPUs (AMD EPYC)."]}}